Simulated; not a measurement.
{"formula": "C10H11NO3S", "space_group": "P-1", "property": "effective masses", "method": {"name": "r²SCAN+rVV10 without spin–orbit coupling or phonons, as the bare bands' conductivity masses, averaged over each edge's carriers at 300 K", "program": "The DFT code and BoltzTraP2 26.3.1"}, "notes": ["A carrier's mass is the harmonic mean over directions.", "The distance to the next band is the least at one k-point, among the states within 0.1 eV of the edge.", "A density-of-states mass gives the effective density of states at 300 K, and can lie under the conductivity mass where a band isn't parabolic.", "Values are capped at 50 mₑ. A heavier mass is only rough, and the interpolation's noise can make it far too light.", "Coordinates of k are in the reciprocal axes of the conventional cell.", "The remaining notes are on the crystal's structure and ground state.", "In a crystal of molecules, the gap in r²SCAN+rVV10 was typically 35 to 45% narrower than by G₀W₀ in our tests."], "values": {"electron_mass_mₑ": 3.7, "electron_masses_by_direction_mₑ": {"at 18° from a": 2.6, "at 9° from [01−1]": 4.0, "at 13° from [111]": 6.2}, "electron_density_of_states_mass_mₑ": 3.2, "effective_density_of_conduction_states_at_300_K_per_cm3": 1.4e+20, "conduction_bottom_at": "zone-boundary point k = (0.5, 0, 0)", "distance_to_the_next_conduction_band_eV": 0.35, "hole_mass_mₑ": 21, "hole_masses_by_direction_mₑ": {"at 14° from a": 12, "at 9° from c": 24, "normal to the ac plane": "over 50"}, "hole_density_of_states_mass_mₑ": 12, "effective_density_of_valence_states_at_300_K_per_cm3": 1e+21, "valence_top_at": "Γ", "distance_to_the_next_valence_band_eV": 0.01}, "structure": {"cell": {"a": 6.808, "b": 7.927, "c": 9.454, "alpha": 100.39, "beta": 94.48, "gamma": 104.95}, "sites": [["C", "2i", -0.0003, 0.0485, 0.1924], ["C", "2i", 0.1997, 0.4384, 0.8352], ["C", "2i", 0.2173, 0.9427, 0.8465], ["C", "2i", 0.2253, 0.3863, 0.6762], ["C", "2i", 0.2484, 0.5231, 0.5887], ["C", "2i", 0.253, 0.7025, 0.6448], ["C", "2i", 0.2657, 0.4704, 0.4419], ["C", "2i", 0.2688, 0.821, 0.5502], ["C", "2i", 0.2833, 0.5882, 0.3497], ["C", "2i", 0.2836, 0.7636, 0.405], ["H", "2i", 0.0147, 0.9181, 0.142], ["H", "2i", 0.0385, 0.0662, 0.3093], ["H", "2i", 0.0372, 0.4206, 0.8463], ["H", "2i", 0.1096, 0.1504, 0.1531], ["H", "2i", 0.2567, 0.9714, 0.9637], ["H", "2i", 0.2623, 0.3582, 0.8993], ["H", "2i", 0.2669, 0.3335, 0.4037], ["H", "2i", 0.2682, 0.9578, 0.5885], ["H", "2i", 0.3298, 0.0406, 0.805], ["H", "2i", 0.297, 0.8581, 0.334], ["H", "2i", 0.2999, 0.546, 0.237], ["O", "2i", 0.2212, 0.232, 0.6276], ["O", "2i", 0.2647, 0.7207, 0.048], ["O", "2i", 0.453, 0.3168, 0.0926], ["N", "2i", 0.2382, 0.7621, 0.7919], ["S", "2i", 0.3304, 0.6625, 0.9108]], "relaxed_in": "r²SCAN+rVV10", "starting_structure": "a measured one from the Crystallography Open Database"}, "ground_state": {"method": "r²SCAN+rVV10", "program": "dft", "energy_above_hull_meV_per_atom": 226, "magnetic_order": "none"}, "notes_on_the_results": {"notes": ["Holes, whose edge lies at Γ: 11.7 mₑ at 14° from a, 24.0 at 9° from c and 74 normal to the ac plane, with a harmonic mean of 21.3. Their density-of-states mass, with all bands and valleys, is 12.0 mₑ. At the edge's own wavevector, the next band lies 0.20 eV lower. Among the states within 0.1 eV of the edge, that vertical distance falls to about 0.01 eV.", "The remaining notes are on the crystal's structure and ground state.", "Its volume ends 7% smaller than in the measured structure from which it began. The calculation leaves out thermal and zero-point expansion."], "on_the_method": {"known_error": "We have no test on crystals of molecules or on bands as narrow as its electrons' and holes', whose masses depend strongly on the functional, and whose real carriers often hop as small polarons."}}, "run_times": {"this_property": ["r²SCAN+rVV10 single point with band energies, 4 runs (52 atoms, 24 k-points): from 16 s (bands at 61 k-points) to 35 s (bands at 320 k-points) on 16 vCPUs (AMD EPYC), summing to 1.9 min.", "BoltzTraP2, band interpolation and Boltzmann transport (52 atoms, 4 bands, 321 irreducible k-points): 4 s on 4 vCPUs (AMD EPYC).", "Together these used 30 vCPU-minutes."]}}